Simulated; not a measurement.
{"formula": "K2ReF8", "space_group": "Pnma", "property": "electronic permittivity and Born charges", "method": {"name": "HSE06 perturbation theory, with the ions held, on the structure from r²SCAN, in its magnetic order", "program": "dft", "known_error": "In our tests of HSE06 on 15 magnetic insulators, beside four in which it gave no value or didn't finish, the electronic permittivity was typically 6% from the measured one, and no crystal's mean error was much over 10%, except in two compounds of Eu, whose values were 20 and 51% too high, but no tested crystal had a moment on a 4d or 5d metal."}, "notes": ["The indices and the reflectance, at normal incidence, hold well below the gap and above the vibrations, and the polarisability is by Clausius and Mossotti's relation. A single permittivity is a mean over directions, and the single index and the reflectance follow from the mean electronic permittivity. The principal indices are listed lowest first, and the birefringence is their spread.", "Tensors have x along a and y in the plane of a and b, and a Born tensor is that of the atom at its site's listed position, with a row for each direction of the field. An element's sites are numbered in the structure's order.", "The structure's stability wasn't tested in HSE06.", "The values leave out spin–orbit coupling.", "The remaining notes are on the crystal's structure and ground state.", "The magnetic orders were compared without spin–orbit coupling, which is strong on Re, and can change which is lowest.", "r²SCAN can choose the wrong magnetic order, or give one to a crystal that really has none."], "caution": "The crystal's structure or ground state is in some doubt; see the notes after the results.", "structure": {"cell": {"a": 8.622, "b": 5.846, "c": 12.44}, "sites": [["K", "4c", 0.0519, 0.25, 0.2103], ["K", "4c", 0.17, 0.25, 0.56], ["Re", "4c", 0.2148, 0.25, 0.8778], ["F", "4c", -0.0022, 0.25, 0.839], ["F", "4c", 0.2657, 0.25, 0.0309], ["F", "8d", 0.1047, 0.549, 0.3872], ["F", "8d", 0.1303, 0.5264, 0.9352], ["F", "8d", 0.2064, 0.0484, 0.7526]], "relaxed_in": "r²SCAN", "starting_structure": "a measured one from the Crystallography Open Database"}, "values": {"electronic_permittivity": 2.21, "refractive_index": 1.49, "principal_refractive_indices": [1.48, 1.48, 1.5], "birefringence": 0.02, "reflectance_below_the_gap": 0.038, "electronic_polarisability_Å3_per_formula_unit": 10.8, "electronic_permittivity_tensor": [[2.19, 0, 0], [0, 2.25, 0], [0, 0, 2.19]], "born_charges_e": [{"site": "K1", "mean": 1.26, "tensor": [[1.2, 0, 0.21], [0, 1.41, 0], [0.14, 0, 1.15]]}, {"site": "K2", "mean": 1.25, "tensor": [[1.25, 0, -0.08], [0, 1.14, 0], [-0.15, 0, 1.35]]}, {"site": "Re", "mean": 4.58, "tensor": [[4.52, 0, -0.02], [0, 4.77, 0], [0.1, 0, 4.46]]}, {"site": "F1", "mean": -0.86, "tensor": [[-1.58, 0, -0.28], [0, -0.47, 0], [-0.24, 0, -0.51]]}, {"site": "F2", "mean": -0.89, "tensor": [[-0.52, 0, -0.13], [0, -0.52, 0], [-0.21, 0, -1.62]]}, {"site": "F3", "mean": -0.9, "tensor": [[-1.27, -0.56, 0.04], [-0.51, -0.9, 0.07], [0, 0.03, -0.52]]}, {"site": "F4", "mean": -0.87, "tensor": [[-0.62, 0.39, 0.15], [0.39, -1.36, -0.38], [0.14, -0.39, -0.62]]}, {"site": "F5", "mean": -0.91, "tensor": [[-0.54, 0.01, 0.06], [-0.02, -0.91, -0.51], [-0.01, -0.57, -1.28]]}]}, "ground_state": {"method": "r²SCAN", "program": "dft", "energy_above_hull_meV_per_atom": 0, "magnetic_order": "ferromagnetic", "kind_of_order_is_decided_in_this_method": false}, "notes_on_the_results": {"notes": ["The remaining notes are on the crystal's structure and ground state.", "The magnetic order is undecided, since the lowest states are too close to rank with confidence.", "The gap depends on the order: in r²SCAN and on the same k-points, another state, with opposed spins and no net moment, has a gap that is 0.07 eV wider.", "Without a U, the gap in r²SCAN of a compound with moments on an open d shell can be several times too narrow."]}, "run_times": {"this_property": ["HSE06 single point (44 atoms, 8 k-points, spin-polarised): 2.4 min on 16 vCPUs (Intel Xeon).", "HSE06 DFPT permittivity and Born charges with their ground state (44 atoms, 8 k-points, further k-points of its own for the field's response, spin-polarised): 19 min on 32 vCPUs (Intel Xeon).", "Together these used 11 vCPU-hours."]}}